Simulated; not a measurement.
{"formula": "CaRuF6", "space_group": "R-3", "property": "refractive index and optical absorption", "method": {"name": "r²SCAN by independent particles, moved to HSE06's gap, without excitons, local fields, phonons or spin–orbit coupling", "program": "dft", "known_error": "We have no test on magnets, and in our tests on 54 other crystals with direct gaps over 1.2 eV, it missed the refractive index measured below the gap by 3% on average."}, "notes": ["The onsets share the error of HSE06's gap. In our one test on a magnet of a 4d or 5d metal HSE06's gap was about 2 eV wider than the measured one, and in 44 magnetic insulators of 3d metals it missed by 0.7 eV on average.", "Coordinates of k are in the reciprocal axes of the conventional cell.", "The remaining notes are on the crystal's structure and ground state.", "r²SCAN can choose the wrong magnetic order, or give one to a crystal that really has none."], "caution": "Some of these results are doubtful; see the notes after them.", "structure": {"cell": {"a": 5.289, "c": 14.831}, "sites": [["Ca", "3a", 0, 0, 0], ["Ru", "3b", 0, 0, 0.5], ["F", "18f", 0.0332, 0.3813, 0.2434]], "relaxed_in": "r²SCAN", "starting_structure": "a calculated one, made by putting other elements into a structure from the Materials Project or the Crystallography Open Database and relaxing it with the learned potential PET-OMat"}, "values": {"refractive_index_at_long_wavelengths": 1.56, "electronic_permittivity": 2.45, "refractive_index_at_589_nm": 1.6, "refractive_index_at_589_nm_by_polarisation": {"across c": 1.59, "along c": 1.61}, "birefringence_at_long_wavelengths": 0.023, "birefringence_at_589_nm": 0.035, "abbe_number": null, "onset_of_direct_absorption_at_1_per_μm_eV": 2.53, "onset_above_band_gap_eV": 0.07, "onset_of_direct_absorption_at_10_per_μm_eV": 6.23, "direct_absorption_at_589_nm_per_μm": 0, "efficiency_of_an_ideal_solar_cell_0.5_μm_thick_by_direct_absorption_percent": 4.0}, "ground_state": {"method": "r²SCAN", "program": "dft", "energy_above_hull_meV_per_atom": 0, "magnetic_order": "ferromagnetic", "kind_of_order_is_decided_in_this_method": false}, "notes_on_the_results": {"notes": ["Every transition is moved up by 1.83 eV, which makes the least direct gap 2.53 eV, as in HSE06. The band gap in HSE06 is 2.46 eV, and without phonons nothing is absorbed between the two.", "The transition across r²SCAN's least direct gap, at the zone-boundary point k = (0.5, 0, 0.5), is forbidden or nearly so: its Kane energy 2|p|²/m is under 0.01 eV. No transition at that point up to 3.0 eV higher has a mean Kane energy of 1 eV.", "The polarisations' onsets lie close together: their spread, from where one reaches 1 per μm to where all do, is 0.02 eV.", "Up to 10 eV, the mean ε₂, smoothed, has peaks of 2.7 at 6.6 eV, 2.5 at 9.0 eV and 4.6 at 9.8 eV.", "The mean index rises by 0.1676 from 656 to 486 nm, for an Abbe number of 3.6, which doesn't count, since the crystal absorbs at or near those wavelengths.", "Sunlight (AM1.5G) offers 6.7 mA/cm² above the band gap of 2.46 eV, of which a film 500 nm thick on a mirror, with no reflection at its front, absorbs 2.1 by direct transitions. With only the radiative loss of a perfect absorber with that gap, a film's efficiency would be 4.0%. That is as uncertain as the absorption near the edge.", "The shift exceeds the gap that it corrects, so the strength of the absorption near the edge is uncertain. Where that absorption is strong, the index is uncertain too, even at long wavelengths. In a magnet one shift for all transitions is crude, and those within an ion's own shell, which colour many such crystals, are missing. Its magnetic order, with its orbitals, has less symmetry than the given structure, and so adds to any difference between polarisations. Domains, or warmth, would average that part out.", "The order of its spins splits polarisations that the given structure makes alike, so the spread of the onsets is unsure, and the birefringence may owe something to that order.", "The remaining notes are on the crystal's structure and ground state.", "The magnetic order is undecided, since the lowest states are too close to rank with confidence.", "A distortion to a lower symmetry strains the crystal by up to 0.8% and shifts atoms by up to 0.03 Å, which is averaged out in the structure that is given.", "Without a U, the gap in r²SCAN of a compound with moments on an open d shell can be several times too narrow.", "The ground state leaves out spin–orbit coupling, which is strong on Ru, and can change or remove the moments, and with them the order and any gap."]}, "run_times": {"this_property": ["HSE06 single point with band energies (8 atoms, 60 k-points, bands at 10 k-points, spin-polarised): 36 s on 16 vCPUs (AMD EPYC).", "r²SCAN single point with independent-particle optics, 2 runs (8 atoms, 7×7×7 k-mesh, spin-polarised): 35 s (1 k-point for the optics, 22 empty bands) and 3.7 min (36 empty bands) on 16 vCPUs (AMD EPYC).", "Together these used 78 vCPU-minutes."]}}